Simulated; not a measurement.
{"formula": "Bi12RuO20", "space_group": "I23", "property": "electric field gradients and quadrupole couplings", "method": {"name": "r²SCAN", "program": "dft", "known_error": "In our tests on 74 crystals, 83 quadrupole couplings of various elements lay typically 10% from the measured ones, and within 25% four times in five, though small ones can be far off."}, "notes": ["The gradients are for atoms at rest. Vzz is the tensor's principal value of largest size. A coupling is the size of eQVzz/h, for the isotope's tabulated quadrupole moment Q (Stone, IAEA, INDC(NDS)-0833, 2021, and for Bi arXiv:2503.19488). A site's number counts its element's sites in the structure's order. The gradients are calculated with harder PAW data than usual, which can change the gradients at elements other than Bi by about a tenth.", "Spin–orbit coupling is left out, which can move the gradients at and beside Bi. In our tests it moved some heavy elements' by next to nothing, and Bi's in Bi₂Se₃ by over half.", "The remaining notes are on the crystal's structure and ground state.", "The gap in r²SCAN is typically 20 to 30% too narrow, by our tests.", "With spin–orbit coupling a gap in r²SCAN is usually too narrow, so it needn't be nearer the real one than the gap without."], "caution": "The crystal's structure or ground state is in some doubt; see the notes after the results.", "values": {"sites": {"Bi": {"Vzz_1e21_V_per_m2": -61.0, "asymmetry": 0.26, "Vzz_axis": "at 21° to its shortest bond (to O)", "isotope": "209Bi", "quadrupole_coupling_size_MHz": 622, "highest_NQR_line_MHz": 103}, "Ru": {"Vzz_1e21_V_per_m2": 0.0}, "O1": {"Vzz_1e21_V_per_m2": -6.3, "asymmetry": 0.0, "isotope": "17O", "quadrupole_coupling_size_MHz": 3.9, "highest_NQR_line_MHz": 1.17}, "O2": {"Vzz_1e21_V_per_m2": 8.3, "asymmetry": 0.0, "isotope": "17O", "quadrupole_coupling_size_MHz": 5.14, "highest_NQR_line_MHz": 1.54}, "O3": {"Vzz_1e21_V_per_m2": 6.17, "asymmetry": 0.8, "isotope": "17O", "quadrupole_coupling_size_MHz": 3.82, "highest_NQR_line_MHz": 1.05}}}, "structure": {"cell": {"a": 10.234}, "sites": [["Bi", "24f", 0.0166, 0.176, 0.3199], ["Ru", "2a", 0, 0, 0], ["O", "8c", 0.192, 0.192, 0.192], ["O", "8c", 0.3938, 0.3938, 0.3938], ["O", "24f", 0.0117, 0.3663, 0.7458]], "relaxed_in": "r²SCAN", "starting_structure": "a calculated one from the Materials Project"}, "ground_state": {"method": "r²SCAN", "program": "dft", "energy_above_hull_meV_per_atom": 41, "magnetic_order": "none"}, "notes_on_the_results": {"notes": ["By Löwdin's projections, Bi's p orbital along the axis of Vzz holds 0.68 electrons, and the two across it 0.53 each on average. These counts move charge from anions to cations, so they compare only between sites with like neighbours, and to about 0.03 electron. In our tests an imbalance of under 0.2 electron followed the gradient poorly.", "The remaining notes are on the crystal's structure and ground state.", "One compound that might be among its lowest competing phases, Bi₁₅Ru₁₆O₅₅ (from the Materials Project, space group Cm, with 172 atoms in its primitive cell), went uncalculated, so the energy above the hull may be too low.", "The ground state's band edges weren't searched for again with spin–orbit coupling, so its gap with that may be too wide."]}, "run_times": {"this_property": ["r²SCAN single point with electric field gradients (33 atoms, 5×5×5 k-mesh, 800 eV cutoff): 47 s on 16 vCPUs (AMD EPYC).", "r²SCAN single point (33 atoms, 5×5×5 k-mesh): 18 s on 16 vCPUs (AMD EPYC).", "Together these used 17 vCPU-minutes."]}}